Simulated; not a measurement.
{"formula": "MgRh2O4", "space_group": "Fd-3m", "property": "surface energy and band edges", "of": {"face": "(1 0 0)", "terminations": ["Mg, with 2 O at 0.98 Å beneath it as cut", "2 O, with 2 Rh at 0.09 Å beneath it as cut"]}, "method": {"name": "r²SCAN on a slab", "program": "dft"}, "notes": ["The cut breaks 10.9 Rh–O (2.05 Å) and 5.5 Mg–O (2.00 Å) bonds per nm², for the two new faces together.", "The slab's two sides differ, so its energy and stress are their means, and any pair of numbers is in the order of the terminations.", "The slab is bare and stoichiometric. A learned potential (PET-OMat) chose its cut.", "The remaining notes are on the crystal's structure and ground state.", "In our tests on compounds of Rh, Ir, Pd, Pt or Au with oxygen or a halogen, the gap in r²SCAN was typically 30 to 50% narrower than HSE06's, which may itself be too wide."], "caution": "Some of these results are doubtful; see the notes after them.", "structure": {"origin_choice": 2, "cell": {"a": 8.548}, "sites": [["Mg", "8a", 0.125, 0.125, 0.125], ["Rh", "16d", 0.5, 0.5, 0.5], ["O", "32e", 0.26, 0.26, 0.26]], "relaxed_in": "r²SCAN", "starting_structure": "a measured one from the Crystallography Open Database", "slab": {"atoms": 70, "thickness_A": 21.4, "surface_cell": {"a": 6.04, "b": 6.04, "gamma": 90.0}}}, "values": {"mean_surface_energy_J_per_m2": null, "ionisation_energy_eV": null, "electron_affinity_eV": null}, "ground_state": {"method": "r²SCAN", "program": "dft", "energy_above_hull_meV_per_atom": 0, "magnetic_order": "none"}, "notes_on_the_results": {"notes": ["As cut, the slab has an electric field inside, from a polar cut or from charge that passes between its sides, and it wasn't relaxed. Another termination of this face needn't have one. Such a field tilts a slab's levels, and makes its energy depend on its thickness. So its figures are unreliable, and none is given as a value.", "The remaining notes are on the crystal's structure and ground state.", "Learned potentials relaxed some other structures of this formula and put them higher, and DFT didn't calculate them, so one may still be lower."], "on_the_method": {"known_error": "None applies, since it gives no value."}}, "run_times": {"this_property": ["The learned potential PET-OMat, first guess at the structure, which DFT may not use (14 atoms): 10 s on 4 vCPUs (AMD EPYC).", "The learned potential PET-OMat, screening and relaxations of candidate slabs, 3 runs (at most 128 atoms): from 2.5 min (1 face) to 9.7 min (8 faces) on 16 vCPUs (AMD EPYC), summing to 15 min.", "r²SCAN single point, 19 runs: from 22 s (70 atoms, 16 k-points, cell with vacuum) to 7.9 min (140 atoms, 45 k-points, cell with vacuum) on 16 vCPUs (AMD EPYC), summing to 35 min.", "r²SCAN single point, 9 runs: from 12 s (14 atoms, 80 k-points) to 81 s (14 atoms, 1,296 k-points) on 4 vCPUs (AMD EPYC), summing to 6.1 min.", "r²SCAN relaxation in a fixed cell, 9 runs (cell with vacuum): from 59 s (56 atoms, 6 k-points, 9 steps) to 3.6 min (140 atoms, 9 k-points, 4 steps) on 16 vCPUs, summing to 18 min.", "r²SCAN single point with band energies, 4 runs (cell with vacuum): from 1.7 min (84 atoms, 20 k-points, bands at 16 k-points) to 6.1 min (140 atoms, 54 k-points, bands at 14 k-points) on 16 vCPUs (AMD EPYC), summing to 19 min.", "r²SCAN single point with band energies (14 atoms, 4×4×4 k-mesh, bands at 1 k-point): 8 s on 4 vCPUs (AMD EPYC).", "HSE06 single point (14 atoms, 4×4×4 k-mesh): 8 s on 16 vCPUs (AMD EPYC).", "HSE06 single point, 3 runs (84 atoms, cell with vacuum): from 28 min (4 k-points) to 85 min (8 k-points) on 32 vCPUs (AMD EPYC), summing to 2.4 h.", "HSE06 single point (56 atoms, 6 k-points, cell with vacuum): 19 min on 16 vCPUs (AMD EPYC).", "Together these used 104 vCPU-hours.", "These runs were for 6 cuts of its faces together."]}}